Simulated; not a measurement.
{"formula": "LaNi8Si3", "space_group": "C2/c", "property": "relaxed structure and formation energy", "method": {"name": "r²SCAN", "program": "dft", "known_error": "On alloys and other crystals with few anions or none in our tests, it missed measured formation enthalpies by 0.05 eV per atom and volumes by 1.5% on average. Its competing phases and elements may have used any of our builds. Put on one zero, their energies agreed within 0.13 meV per atom in nine of ten, but about one magnetic run in fifty ended in another state."}, "notes": ["A learned potential took the relaxation's first steps, and DFT finished it. No distortion of lower symmetry was looked for, except any that an order of spins or orbitals brings, so the crystal may be unstable against one.", "The hull is built from a list of measured and predicted phases of these elements, in the same method. Most of those were relaxed by a learned potential and then loosely by DFT, which in a few left the potential's cell as it was.", "In our tests the cohesive energies of 22 transition metals missed by 0.4 eV per atom on average, and a compound carries its elements' errors in proportion.", "The states at the Fermi level are averaged over about 0.1 eV.", "A label such as Ni1 counts that element's sites, in the structure's order.", "The formation energy is relative to double hcp La, ferromagnetic fcc Ni and diamond Si.", "Our list of phases has no other structure of this formula, so none was compared."], "values": {"formation_energy_eV_per_atom": -0.525, "energy_above_hull_meV_per_atom": 22, "cohesive_energy_eV_per_atom": 5.12, "band_gap_eV": 0.0, "states_at_fermi_level_per_eV_per_atom": 0.65, "unenhanced_sommerfeld_coefficient_mJ_per_K2_per_mol_of_atoms": 1.53, "density_g_per_cm3": 7.72, "volume_Å3_per_atom": 12.41, "magnetic_order": "none", "dimensions_of_bonding": 3, "is_polar": false, "nearest_neighbours_Å": {"Ni–Si": 2.33, "Ni–Ni": 2.36, "La–Ni": 2.97}, "neighbours": {"La": "14 Ni at 2.97 to 3.16 Å and 6 Si (2 at 3.18, 2 at 3.19 and 2 at 3.31 Å)", "Ni1": "4 Si (2 at 2.36 and 2 at 2.39 Å) and 6 Ni (2 at 2.36, 2 at 2.39 and 2 at 2.52 Å)", "Ni2": "8 Ni at 2.52 to 2.65 Å, 4 Si (2 at 2.59 and 2 at 2.69 Å) and 2 La at 3.16 Å", "Ni3": "3 Si (1 at 2.34, 1 at 2.36 and 1 at 2.48 Å), 7 Ni at 2.39 to 2.75 Å and 2 La at 3.03 and 3.08 Å", "Ni4": "3 Si (1 at 2.33, 1 at 2.35 and 1 at 2.37 Å), 7 Ni at 2.43 to 2.66 Å and 2 La at 3.05 and 3.10 Å", "Ni5": "6 Ni at 2.36 to 2.75 Å, 4 Si at 2.39 to 2.50 Å and 2 La at 2.97 and 3.13 Å", "Si1": "10 Ni at 2.33 to 2.59 Å and 2 La at 3.31 Å", "Si2": "9 Ni at 2.36 to 2.69 Å, 1 Si at 2.62 Å and 2 La at 3.18 and 3.19 Å"}, "lowest_mixture_of_other_formulas": [{"formula": "LaNi5Si3", "space_group": "Cmcm", "share_of_atoms": 0.429, "formation_energy_eV_per_atom": -0.698, "structure_is_from": "Alexandria"}, {"formula": "LaNi9Si2", "space_group": "I4_1/amd", "share_of_atoms": 0.429, "formation_energy_eV_per_atom": -0.432, "structure_is_from": "the Materials Project"}, {"formula": "Ni3Si", "space_group": "Pm-3m", "share_of_atoms": 0.143, "formation_energy_eV_per_atom": -0.437, "structure_is_from": "the Materials Project"}], "energy_above_that_mixture_meV_per_atom": 22}, "structure": {"cell": {"a": 6.308, "b": 13.763, "c": 7.485, "beta": 113.5}, "sites": [["La", "4e", 0, 0.3679, 0.25], ["Ni", "4a", 0, 0, 0], ["Ni", "4e", 0, 0.8771, 0.25], ["Ni", "8f", 0.0222, 0.1665, 0.4195], ["Ni", "8f", 0.1376, 0.2915, 0.6709], ["Ni", "8f", 0.1391, 0.4244, 0.9289], ["Si", "4c", 0.25, 0.25, 0], ["Si", "8f", 0.2263, 0.0477, 0.3237]], "relaxed_in": "r²SCAN", "before_relaxation": {"source": "a guess, made by putting other elements into another crystal's structure, and relaxing or resizing it with learned potentials", "space_group": "C2/c", "cell": {"a": 6.307, "b": 13.745, "c": 7.484, "beta": 113.41}, "sites": [["La", "4e", 0, 0.367, 0.25], ["Ni", "4a", 0, 0, 0], ["Ni", "4e", 0, 0.878, 0.25], ["Ni", "8f", 0.0208, 0.1656, 0.4194], ["Ni", "8f", 0.1383, 0.2911, 0.6712], ["Ni", "8f", 0.1396, 0.4242, 0.9293], ["Si", "4c", 0.25, 0.25, 0], ["Si", "8f", 0.2276, 0.0471, 0.3239]]}}, "notes_on_the_results": {"notes": ["The relaxed crystal is itself among the listed phases, one built by analogy with a form of GdNi₈Si₃.", "No lower state came from starting with parallel or opposed spins."]}, "run_times": {"relaxation_and_ground_state": ["The learned potential PET-OMat, first guess at the structure, which DFT may not use (24 atoms): 6 s on 4 vCPUs (AMD EPYC).", "r²SCAN single point (24 atoms, 36 k-points, spin-polarised): 50 s on 4 vCPUs (Intel Xeon).", "r²SCAN single point, 15 runs: from 17 s to 50 s (both of those: 24 atoms, 120 k-points, spin-polarised, light settings) on 16 vCPUs (Intel Xeon), summing to 7.2 min.", "r²SCAN relaxation (24 atoms, 180 k-points, 5 steps): 30 s on 16 vCPUs (Intel Xeon).", "r²SCAN single point with band energies (24 atoms, 192 k-points, bands at 267 k-points): 37 s on 16 vCPUs (AMD EPYC).", "Together these used 2.3 vCPU-hours."]}}